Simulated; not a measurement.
{"formula": "Ti6NbRh5", "space_group": "Immm", "property": "Bader charges", "method": {"name": "r²SCAN, with Bader's analysis of the density", "program": "our DFT code", "known_error": "In our tests on over 100 crystals, our DFT code's and VASP's mean charges of an element differed by 0.01 e in the median, and by about 0.3 e at most, in perchlorates, where our DFT code's match a calculation with all the electrons."}, "notes": ["Sites are numbered by element in the order of the structure's list, and are given only where an element's atoms differ by 0.05 e or more.", "A Bader charge is not an oxidation state: in a salt it's usually smaller, and in an alloy it also counts how the atoms share the space.", "Our own script averages the atoms' charges, and gives any maximum of the density on a bond between two like atoms of a non-metal or metalloid to those atoms.", "Electrons between the atoms, as in an electride, count as an atom's unless the density has a maximum there."], "structure": {"cell": {"a": 4.338, "b": 6.365, "c": 13.016}, "sites": [["Ti", "4g", 0, 0.249, 0], ["Ti", "8l", 0, 0.2513, 0.3333], ["Nb", "2b", 0, 0.5, 0.5], ["Rh", "2c", 0.5, 0.5, 0], ["Rh", "4i", 0, 0, 0.172], ["Rh", "4j", 0.5, 0, 0.3346]], "relaxed_in": "r²SCAN", "starting_structure": "a calculated one from the Alexandria database"}, "values": {"mean_charges_e": {"Ti": 1.35, "Nb": -0.39, "Rh": -1.54}, "charges_of_unlike_sites_e": {"Ti1": 1.3, "Ti2": 1.38, "Rh1": -1.6, "Rh2": -1.63, "Rh3": -1.42}, "mean_basin_volumes_Å3": {"Ti": 9.8, "Nb": 18.3, "Rh": 20.5}}, "ground_state": {"method": "r²SCAN", "program": "our DFT code", "energy_above_hull_meV_per_atom": 0, "magnetic_order": "none"}, "run_times": {"this_property": ["Our DFT code, r²SCAN single point with Bader charges (12 atoms, 480 k-points): 75 s on 4 vCPUs (AMD EPYC)."]}}